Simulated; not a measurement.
{"formula": "Hf3Ge", "space_group": "P4_2/n", "property": "lattice thermal conductivity", "of": {"temperature_K": 300}, "method": {"name": "the phonons' Boltzmann equation with three-phonon, four-phonon and isotope scattering but none by electrons, and wave-like tunnelling between branches, on forces from r²SCAN", "program": "The DFT code, phono3py 4.13 and FourPhonon 1.3, with our own scripts for the force constants", "known_error": "In our test on six metals, against the lattice's part in published calculations that have the electrons' scattering, three came within 15% and three were about 2 to 4 times too high, and four carbides and nitrides that we checked for their high values were 4 to 9 times too high."}, "notes": ["The conductivity is a mean over directions, for the perfect lattice as it is at 0 K, whether or not that survives to this temperature.", "The force constants were fitted to the forces in 46 randomly displaced supercells, without the long-range forces of Born charges, which need a gap.", "In r²SCAN the crystal has no gap, or one of under 0.1 eV. Heat that electrons carry, which is most of a good metal's, is left out, and so is their scattering of phonons. In our test, InAs, InSb and black phosphorus, whose calculated gaps are under 0.1 eV, came within 13% of their measured conductivities. Cu, TiC and θ-TaN came within 15% of the lattice's part in published calculations that have that scattering, but W was 4 times as high. Al was about 2 to 3.5 times as high as published even without it. TiN, HfN, TaC and NbC, which were checked for their high values, were 4 to 9 times as high as published lattice parts.", "The strongest bonds set the cubic forces' share, which says little of a loosely held atom.", "The carriers' medians are weighted by the heat that each mode carries, and that of the free path needn't be the product of the other two. These medians follow whichever modes still carry the heat, so more scattering can raise them.", "Branches are counted from the lowest at each wavevector.", "The phonons' mesh has 225 wavevectors, and a listed mode's share of the heat is that of all its equivalent wavevectors together. The modes nearest Γ also stand for the longer waves that the mesh misses, so their shares, and those of the lowest frequencies, depend on the mesh.", "Tunnelling between branches is in the conductivity, and is left out of the shares of the heat and of the medians.", "An element's sites are numbered in the order in which the structure lists them.", "The heat capacity and the diffusivity too are the vibrations' alone.", "The supercells' electrons are smeared by 0.2 eV, which weakens any anomaly that comes from the Fermi surface.", "Wavevectors q are in the reciprocal axes of the conventional cell.", "The values leave out spin–orbit coupling."], "caution": "Some of these results are doubtful; see the notes after them.", "values": {"conductivity_W_per_m_K": 2.4, "conductivity_by_axis_W_per_m_K": {"a": 2.1, "b": 2.1, "c": 3.0}, "isotopically_pure_conductivity_W_per_m_K": 2.4, "conductivity_in_100_nm_grains_W_per_m_K": 1.7, "conductivity_by_axis_within_one_100_nm_grain_W_per_m_K": {"a": 1.4, "b": 1.4, "c": 2.2}, "frequency_below_which_heat_is_carried_in_100_nm_grains_cm-1": {"50%": 50, "90%": 106}, "percent_of_heat_by_the_lowest_three_branches_in_100_nm_grains": 52, "lattice_thermal_diffusivity_mm2_per_s": 1.2, "isochoric_heat_capacity_MJ_per_m3_K": 1.97, "heat_carriers": {"median_free_path_nm": 31, "median_speed_km_per_s": 2.0, "median_lifetime_ps": 15, "percent_of_heat_capacity_that_carries_half_the_heat": 0.68}, "frequency_below_which_heat_is_carried_cm-1": {"50%": 37, "90%": 92}, "percent_of_heat_by_frequency_cm-1": {"0 to 20": 11, "20 to 40": 44, "40 to 60": 20, "60 to 80": 11, "80 to 100": 6, "100 to 120": 4, "over 120": 4}, "percent_of_heat_by_branch": {"1": 18, "2": 24, "3": 24, "4": 5, "5": 2, "6": 2, "7 to 96": 26}, "modes_that_carry_the_most_heat": [{"branch": 3, "at": "q = (1/5, 0, 0)", "equivalent_wavevectors": 4, "frequency_cm-1": 25, "speed_km_per_s": 4.0, "lifetime_ps": 64, "percent_of_heat": 9.4}, {"branch": 3, "at": "q = (1/5, 0, 1/9)", "equivalent_wavevectors": 8, "frequency_cm-1": 37, "speed_km_per_s": 3.8, "lifetime_ps": 22, "percent_of_heat": 5.3}, {"branch": 3, "at": "q = (0, 0, 1/9)", "equivalent_wavevectors": 2, "frequency_cm-1": 29, "speed_km_per_s": 4.1, "lifetime_ps": 40, "percent_of_heat": 3.6}, {"branch": 2, "at": "q = (1/5, 0, 0)", "equivalent_wavevectors": 4, "frequency_cm-1": 15, "speed_km_per_s": 2.4, "lifetime_ps": 68, "percent_of_heat": 3.5}, {"branch": 3, "at": "q = (1/5, 1/5, 0)", "equivalent_wavevectors": 4, "frequency_cm-1": 36, "speed_km_per_s": 3.8, "lifetime_ps": 29, "percent_of_heat": 3.4}, {"branch": 2, "at": "q = (1/5, 0, 1/9)", "equivalent_wavevectors": 8, "frequency_cm-1": 22, "speed_km_per_s": 2.4, "lifetime_ps": 31, "percent_of_heat": 2.9}, {"branch": 2, "at": "q = (1/5, 1/5, 0)", "equivalent_wavevectors": 4, "frequency_cm-1": 19, "speed_km_per_s": 2.2, "lifetime_ps": 62, "percent_of_heat": 2.4}, {"branch": 1, "at": "q = (1/5, 0, 1/9)", "equivalent_wavevectors": 8, "frequency_cm-1": 21, "speed_km_per_s": 2.2, "lifetime_ps": 28, "percent_of_heat": 2.3}], "heat_capacity_weighted_anharmonic_linewidth_percent_of_frequency": 0.98, "cubic_forces_at_classical_thermal_displacements_percent_of_harmonic": 13, "four_phonon_percent_of_heat_carrying_phonons_scattering": 9, "tunnelling_percent_of_conductivity": 9}, "structure": {"origin_choice": 2, "cell": {"a": 10.936, "c": 5.417}, "sites": [["Hf", "8g", 0.034, 0.5686, 0.2446], ["Hf", "8g", 0.1096, 0.2224, 0.0284], ["Hf", "8g", 0.1428, 0.6677, 0.7242], ["Ge", "8g", 0.0463, 0.2087, 0.5359]], "relaxed_in": "r²SCAN", "starting_structure": "a calculated one from the Materials Project"}, "ground_state": {"method": "r²SCAN", "program": "dft", "energy_above_hull_meV_per_atom": 19, "magnetic_order": "none"}, "notes_on_the_results": {"notes": ["Its phonons live so long that scattering by electrons, which is left out, may well dominate. So the conductivity may be several times too high, and fall too fast with temperature.", "The conductivity would be 12% higher without four-phonon scattering, and 2% lower in the relaxation-time approximation.", "Our own correction for the longest sound waves, which phono3py's mesh samples poorly, gives 14% of the conductivity.", "The grains' walls are taken to scatter every phonon. The conductivity in grains includes 0.22 W/(m K) of tunnelling, which was calculated again with the walls' scattering added to the modes' widths. The values by axis within one grain include tunnelling.", "Tunnelling isn't calculated again for the mean values without four-phonon scattering and with one isotope of each element, but is held at 0.22 W/(m K).", "By the fitted force constants, the lowest optical mode at Γ is 39 cm⁻¹, with 97% of its kinetic energy on Hf (56% on Hf3 and 38% on Hf1); and the lowest mode of the waves that double the cell, at X, is 32 cm⁻¹, moving the atoms mostly along c, with 90% of its kinetic energy on Hf (37% on Hf3 and 28% on Hf1). Under 40 cm⁻¹ the fit can be off by tens of cm⁻¹, and can hide a weak instability. A mode can be low because its atoms are heavy, so these shares needn't show which atom is held most loosely.", "A separate calculation of its harmonic spectrum, by frozen waves, found no imaginary mode at its own wavevectors."]}, "run_times": {"this_property": ["Drawing of randomly displaced supercells: 2 s on 4 vCPUs (AMD EPYC).", "r²SCAN single point, 48 runs: from 87 s (96 atoms, 2×2×2 k-mesh) to 10 min (160 atoms, 12 k-points) on 16 vCPUs (AMD EPYC), summing to 4.3 h.", "r²SCAN single point, 2 runs (160 atoms, 32 k-points): 14 to 15 min each on 32 vCPUs (Intel Xeon).", "phono3py and FourPhonon, phonon Boltzmann transport with three-phonon scattering and randomly sampled four-phonon processes, after a fit of force constants to given forces (32 atoms, 225 three-phonon q-points): 8.8 min on 16 vCPUs (AMD EPYC).", "Together these used 87 vCPU-hours."]}}